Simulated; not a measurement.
{"formula": "AlVO4", "space_group": "P6_3mc", "property": "lattice thermal conductivity", "of": {"temperature_K": 300}, "method": {"name": "harmonic phonons by finite displacements in r²SCAN", "program": "Our DFT code for the forces and phonopy 4.13 for the interpolation, with our own scripts for the force constants and sums", "known_error": "In our tests of r²SCAN, 11 of 136 crystals with a measured structure had an imaginary mode, and in 7 crystals whose lowest mode was at 20i to 73i cm⁻¹, VASP's lay within 9 cm⁻¹ of it."}, "notes": ["The remaining notes are on the crystal's structure and ground state.", "In our tests on thirteen oxides of pentavalent V, the gap in r²SCAN was from 13% narrower than the measured one to 30% wider, and more often wider."], "caution": "Some of these results are doubtful; see the notes after them.", "values": {"conductivity_W_per_m_K": null}, "structure": {"cell": {"a": 5.624, "c": 9.169}, "sites": [["Al", "2b", "1/3", "2/3", 0], ["V", "2b", "1/3", "2/3", 0.3754], ["O", "2b", "1/3", "2/3", 0.1903], ["O", "6c", 0.4977, 0.5023, 0.4369]], "relaxed_in": "r²SCAN", "starting_structure": "a calculated one from the Open Quantum Materials Database"}, "ground_state": {"method": "r²SCAN", "program": "our DFT code", "energy_above_hull_meV_per_atom": 39, "magnetic_order": "none"}, "notes_on_the_results": {"notes": ["No conductivity was calculated, since the Boltzmann equation needs every phonon to be real.", "There are imaginary modes at 4 of the 4 wavevectors that were calculated. The lowest calculated mode is 20i cm⁻¹ at Γ. It has 100% of its kinetic energy on O, and moves the atoms mostly perpendicular to c. O moves furthest. So the crystal would probably distort at 0 K, unless zero-point motion prevents it. Heat can make such a structure stable, which harmonic phonons can't show.", "The remaining notes are on the crystal's structure and ground state.", "The crystal lies 39 meV per atom above another structure of this formula, one from the Materials Project in space group P-1."]}, "run_times": {"this_property": ["Our DFT code, r²SCAN single point, 11 runs (12 atoms, 4×4×4 k-mesh): 16 to 32 s each on 4 vCPUs (AMD EPYC), summing to 4.8 min.", "Our DFT code, r²SCAN single point, 27 runs (24 atoms, 32 k-points): 9 to 24 s each on 16 vCPUs (AMD EPYC), summing to 6.9 min.", "Our DFT code, r²SCAN DFPT permittivity and Born charges with their ground state (12 atoms, 48 k-points, further k-points of its own for the field's response): 15 s on 16 vCPUs (AMD EPYC).", "phonopy, phonon spectrum and thermal properties from given force constants (12 atoms): 3 s on 4 vCPUs (AMD EPYC).", "phonopy, phonon density of states from given force constants (12 atoms): 2 s on 4 vCPUs (AMD EPYC).", "Together these used 2.2 vCPU-hours."]}}